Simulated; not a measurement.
{"material": "amorphous SiO₂", "defect": "Ga in place of Si", "method": "These results are calculated by density functional theory, in the hybrid HSE06 unless a key names another functional. The film is modelled by 6 periodic cells, with no surface, which were chosen from 12 for a low energy, a wide gap and few dangling bonds. First the learned potential PET-MAD-S 1.6 quenched them from the melt at about 80 K/ps, with springs to keep hot anions from pairing. r²SCAN then aged each by keeping whichever of over 100 local disturbances lowered it, and r²SCAN+rVV10 relaxed it to zero stress. Plain r²SCAN then relaxed its atoms once more. Each site is a random Si atom of a cell. The film only relaxes about the defect, and isn't melted or annealed with it, so an impurity that was there during growth may be bonded otherwise. Our plane-wave PAW DFT code relaxed each charge at fixed volume and spin, first in r²SCAN (500 eV) from distorted starts and from the neighbouring charges' structures, and then in HSE06 (450 eV) from the best of those, at the k-point (¼, ¼, ¼), with Γ too for the band edges. Spin–orbit coupling and zero-point motion are left out. Charged cells have Kumagai and Oba's correction, and vertical levels that of Gake et al., both in our own code, with the film's dielectric constants from perturbation theory in r²SCAN, at Γ in one to three of its cells.", "known_error": "In our tests, mostly on vacancies, H and main-group guests in oxides and nitrides, a site's thermodynamic level in HSE06 moved by 0.05 eV in VASP at the same structures (root mean square), by 0.2 in a cell four times as large, and by 0.2 with 60% more starts, which moved a mean of six sites by 0.1. Most hardly moved, and a few by 1 eV or more. Those starts moved HSE06's vertical levels by 0.4 eV, and formation energies in both HSE06 and r²SCAN by 0.2, apart from two sites in Si₃N₄. Where we compared them, HSE06's gaps of such cells lay from about 1.5 eV under measured ones (SiO₂ and AlN) to about 1 over (Nb₂O₅), so whether a level near an edge is in a real film's gap isn't settled.", "check_against_measurements": "In HSE06, eleven vertical levels in amorphous oxides were 0.9 eV from measured absorption, photoemission and detrapping energies (root mean square), which misses our bar of 0.6, though an absorption also has the attraction that these leave out. The error in a change was 1.2 eV, against 2.1 for predicting none. HSE06's thermodynamic levels in two silicate glasses failed against redox potentials in melts: under 80% of pairs were in order, and changes were worse than predicting none. A melt compensates each charge and these cells don't, and the errors follow the defect's charge, by about 1 eV for each unit.", "warnings": ["Some of these results are doubtful; see the notes after them."], "definitions": "A level is the Fermi level at which two relaxed charges are equal in energy, whatever barrier lies between them. A vertical level keeps the atoms of its first charge, and has no attraction between electron and hole. Each method's edges are its own highest filled and lowest empty levels of the same cell with nothing added. They can be tail states, and they and the film's own traps can lie on the miscoordinated atoms that a fast quench leaves. U is the level at which a charge gains an electron less that at which it loses one. It is given only at sites where every carrier is on or beside the defect, and the spin on the Ga changes in both steps with no bond between anions made or broken, so its mean needn't be the difference of the mean levels. A carrier counts as spread if under about half of it lies in a sphere of 15 atoms' volume. So small a cell can't hold a shallow, hydrogen-like state. A state with no unpaired electron is spin-restricted. Each method has its own state of each charge, which is the lowest that it found, except that one with a spread carrier has to be 0.7 eV lower to count, and one with a carrier trapped elsewhere 0.5 eV. Charges that weren't tried can be lower, as the film itself can trap further carriers. A bond is any contact within 0.45 Å of the covalent radii's sum that no third atom bridges at over 80°. Formation energies have the Fermi level at the method's own valence edge, and exchange atoms with α-Ga and Si. They leave out what the glass itself gained, where undoing the defect shows a gain. If the Ga held all the change, its formal valence would be the charge plus 4.", "charges_tried": ["0", "−1", "−2"], "charges_left_out_as_too_large_for_the_cell": ["−3"], "sites": 6, "levels": [{"charges": "0/−1", "above_valence_edge_in_hse06_ev": {"mean": 1.67, "standard_deviation": 0.19, "sites": 6}, "below_conduction_edge_in_hse06_ev": {"mean": 5.82, "standard_deviation": 0.21, "sites": 6}, "above_valence_edge_by_site_in_hse06_ev": [1.7, 1.37, 1.84, 1.87, 1.72, 1.53], "above_valence_edge_in_r2scan_ev": {"mean": 0.98, "standard_deviation": 0.17, "sites": 6}, "notes_on_hse06": ["At all 6 sites the spin changes on the atoms beside the Ga, and hardly on the Ga itself."]}, {"charges": "−1/−2", "above_valence_edge_in_hse06_ev": {"mean": 8.8, "standard_deviation": 0.55, "sites": 5}, "below_conduction_edge_in_hse06_ev": {"mean": -1.3, "standard_deviation": 0.53, "sites": 5}, "above_valence_edge_by_site_in_hse06_ev": [9.27, 9.09, null, 8.91, 8.84, 7.87], "above_valence_edge_where_all_carriers_are_on_or_beside_the_defect_in_hse06_ev": {"mean": 9.03, "standard_deviation": 0.19, "sites": 4}, "above_valence_edge_in_r2scan_ev": {"mean": 7.76, "standard_deviation": 0.5, "sites": 5}, "notes_on_hse06": ["At 5 of the 6 sites it lies above the conduction edge, so charge −2 is at best metastable.", "At 1 of the 6 sites there is no value, as a carrier is spread over the cell at charge −2.", "At 1 of the 6 sites a carrier lies mainly on the film's atoms beyond the defect's first neighbours at charge −2, in a trap that the film has anyway or that the defect made."]}], "vertical_levels": [{"from_charge": "0", "to_charge": "−1", "above_valence_edge_in_hse06_ev": {"mean": 3.47, "standard_deviation": 0.3, "sites": 6}, "below_conduction_edge_in_hse06_ev": {"mean": 4.02, "standard_deviation": 0.31, "sites": 6}, "above_valence_edge_by_site_in_hse06_ev": [3.44, 3.1, 3.79, 3.82, 3.45, 3.21]}, {"from_charge": "−1", "to_charge": "0", "above_valence_edge_in_hse06_ev": {"mean": 0.61, "standard_deviation": 0.09, "sites": 6}, "below_conduction_edge_in_hse06_ev": {"mean": 6.89, "standard_deviation": 0.11, "sites": 6}, "above_valence_edge_by_site_in_hse06_ev": [0.64, 0.46, 0.6, 0.74, 0.62, 0.59]}, {"from_charge": "−2", "to_charge": "−1", "above_valence_edge_in_hse06_ev": {"mean": 6.58, "standard_deviation": 0.49, "sites": 4}, "below_conduction_edge_in_hse06_ev": {"mean": 0.92, "standard_deviation": 0.45, "sites": 4}, "above_valence_edge_by_site_in_hse06_ev": [7.15, 6.63, null, 5.96, 6.57, null], "notes_on_hse06": ["At 2 of the 6 sites there is no value, as a carrier lay away from the defect, the orbital nearest the gap wasn't the defect's, the changed state wasn't found on it, or a calculation failed. The mean leaves such sites out."]}], "states_in_hse06": [{"charge": "0", "sites_by_where_its_carriers_lie": {"on or beside the defect": 6}, "sites_where_it_is_the_lowest_of_the_charges_tried_somewhere_in_the_gap": 6, "sites_by_unpaired_electrons": {"1": 6}, "sites_by_element_with_most_spin": {"O": 6}, "spin_on_the_added_Ga_where_the_state_has_unpaired_electrons": {"mean": -0.01, "standard_deviation": 0.0, "sites": 6}, "bonds_of_the_added_Ga": {"O": {"mean_number": 4.0, "mean_length_angstrom": 1.82}}, "formation_energy_in_r2scan_ev": {"mean": 6.01, "standard_deviation": 0.24, "sites": 6}}, {"charge": "−1", "sites_where_it_is_the_lowest_of_the_charges_tried_somewhere_in_the_gap": 6, "sites_by_unpaired_electrons": {"0": 6}, "bonds_of_the_added_Ga": {"O": {"mean_number": 4.0, "mean_length_angstrom": 1.81}}, "formation_energy_in_r2scan_ev": {"mean": 6.99, "standard_deviation": 0.17, "sites": 6}}, {"charge": "−2", "sites_by_where_its_carriers_lie": {"on or beside the defect": 4, "some spread over the cell": 1, "some trapped elsewhere in the film": 1}, "sites_where_it_is_the_lowest_of_the_charges_tried_somewhere_in_the_gap": 0, "sites_by_unpaired_electrons": {"1": 5}, "sites_by_element_with_most_spin": {"Ga": 4, "Si": 1}, "the_guests_spin_and_bonds_are_of": "the 4 of these sites with no carrier elsewhere", "spin_on_the_added_Ga_where_the_state_has_unpaired_electrons": {"mean": 0.52, "standard_deviation": 0.03, "sites": 4}, "bonds_of_the_added_Ga": {"O": {"mean_number": 3.8, "mean_length_angstrom": 1.94}}, "formation_energy_in_r2scan_ev": {"mean": 14.75, "standard_deviation": 0.66, "sites": 5}}], "film": {"cells": 6, "atoms_in_a_cell": {"O": 72, "Si": 36}, "atoms_of_all_its_cells_by_number_of_bonds_in_r2scan": {"O": {"2": 432}, "Si": {"4": 216}}, "density_in_r2scan_rvv10_g_per_cm3": 2.26, "static_dielectric_constant_in_r2scan": 3.8, "electronic_dielectric_constant_in_r2scan": 2.14, "gap_in_hse06_ev": 7.49, "gap_in_r2scan_ev": 6.37, "cells_found_to_trap_one_hole_stably_with_nothing_added_in_hse06": "2 of 6", "cells_found_to_trap_one_electron_stably_with_nothing_added_in_hse06": "1 of 6"}, "notes_on_the_results": {"warnings": ["HSE06 often shares a hole between two O in silica, as at five of our six sites of Al there, where spin resonance finds it on one."]}, "run_times": ["a batch of r²SCAN relaxations in our DFT code, 60 runs (108 atoms): 15 to 776 s each on 16 vCPUs (AMD EPYC, Intel Xeon).", "a batch of r²SCAN single points in our DFT code, 6 runs (108 atoms): 9 to 12 s each on 16 vCPUs (AMD EPYC).", "a batch of HSE06 relaxations in our DFT code, 30 runs (108 atoms): 55 to 2,471 s each on 16 vCPUs (AMD EPYC).", "a batch of HSE06 single points in our DFT code, 12 runs (108 atoms): 28 to 522 s each on 16 vCPUs (AMD EPYC)."]}